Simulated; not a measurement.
{"formula": "PuCu6Al6", "space_group": "Immm", "property": "electric field gradients and quadrupole couplings", "method": {"name": "r²SCAN", "program": "dft", "known_error": "In our tests on 74 crystals, none a known magnet or with a U, 83 quadrupole couplings lay typically 10% from the measured ones, but small ones can be far off, and in four salts with nearly degenerate d orbitals Fe's Mössbauer splittings were mostly 1.6 to 3 times too large."}, "notes": ["The gradients are for atoms at rest. Vzz is the tensor's principal value of largest size. A coupling is the size of eQVzz/h, for the isotope's tabulated quadrupole moment Q (Stone, IAEA, INDC(NDS)-0833, 2021). A site's number counts its element's sites in the structure's order.", "Spin–orbit coupling is left out, which can move the gradients at and beside Pu. In our tests it moved some heavy elements' by next to nothing, and Bi's in Bi₂Se₃ by over half.", "The gradients are those of the magnetic state, whose order, uneven filling of the orbitals or slight distortion can give a site a gradient or an asymmetry that the structure's symmetry forbids. Where it makes a site's atoms differ, the largest is given. An NQR line leaves out the hyperfine field of that order, which would split it.", "The remaining notes are on the crystal's structure and ground state.", "A partly filled 5f shell has several states in r²SCAN, and a calculation can end in one that is up to 0.1 eV per atom above the lowest, with another gap and another ranking of the magnetic orders. In our tests, r²SCAN's volumes for metals with moments on plutonium ran from 6% too small to 10% too large.", "The ground state's moments on plutonium are the spins alone, without the orbital moments that spin–orbit coupling brings. The real moments on plutonium, and their order, may be quite different, and in many such metals they vanish.", "DFT can miss strong correlation in the 5f bands of plutonium, so the real states at the Fermi level may be quite different.", "r²SCAN can give a metal moments that are too large, or that the real one lacks, and can choose the wrong order."], "values": {"sites": {"Pu": {"Vzz_1e21_V_per_m2": null}, "Cu1": {"Vzz_1e21_V_per_m2": 2.69, "asymmetry": 0.54, "Vzz_axis": "along b", "isotope": "63Cu", "quadrupole_coupling_size_MHz": 14.3, "highest_NQR_line_MHz": 7.5}, "Cu2": {"Vzz_1e21_V_per_m2": 3.4, "asymmetry": 0.11, "isotope": "63Cu", "quadrupole_coupling_size_MHz": 18.1, "highest_NQR_line_MHz": 9.08}, "Al1": {"Vzz_1e21_V_per_m2": -1.49, "asymmetry": 0.72, "isotope": "27Al", "quadrupole_coupling_size_MHz": 5.28, "highest_NQR_line_MHz": 1.46}, "Al2": {"Vzz_1e21_V_per_m2": 1.92, "asymmetry": 0.32, "isotope": "27Al", "quadrupole_coupling_size_MHz": 6.8, "highest_NQR_line_MHz": 2.0}, "Al3": {"Vzz_1e21_V_per_m2": 2.07, "asymmetry": 0.29, "isotope": "27Al", "quadrupole_coupling_size_MHz": 7.32, "highest_NQR_line_MHz": 2.16}}}, "structure": {"cell": {"a": 4.985, "b": 8.596, "c": 8.722}, "sites": [["Pu", "2a", 0, 0, 0], ["Cu", "4h", 0, 0.2681, 0.5], ["Cu", "8k", 0.25, 0.25, 0.25], ["Al", "4g", 0, 0.3456, 0], ["Al", "4i", 0, 0, 0.3485], ["Al", "4j", 0.5, 0, 0.2034]], "relaxed_in": "r²SCAN", "starting_structure": "a calculated one from the Alexandria database"}, "ground_state": {"method": "r²SCAN", "program": "dft", "energy_above_hull_meV_per_atom": 0, "magnetic_order": "antiferromagnetic"}, "notes_on_the_results": {"notes": ["In 10²¹ V/m², Vzz comes out as +24.6 (asymmetry 0.49) at Pu. That isn't given as a value, since the f shell may be partly filled, and this calculation can't be relied on for which of its orbitals are filled.", "By Löwdin's projections, Cu1's d orbitals hold 9.71 electrons, and dxy + dx²−y² − (dxz + dyz)/2 − dz² is +0.01, with z along the axis of Vzz; Cu2's d orbitals hold 9.71 electrons, and dxy + dx²−y² − (dxz + dyz)/2 − dz² is +0.02, with z along the axis of Vzz. These counts move charge from anions to cations, so they compare only between sites with like neighbours, and to about 0.03 electron. A positive imbalance makes Vzz more positive, but uneven p orbitals, which aren't counted, often outweigh it.", "At Al1, Al2 and Al3, a coarser mesh of k-points may change the gradient by up to a quarter, or by 0.04 × 10²¹ V/m² where it is small."]}, "run_times": {"this_property": ["r²SCAN single point with electric field gradients, 2 runs (26 atoms, spin-polarised): 83 s (160 k-points) and 10 min (324 k-points) on 16 vCPUs (Intel Xeon).", "r²SCAN single point (26 atoms, 300 k-points, spin-polarised): 1.8 min on 16 vCPUs (AMD EPYC).", "Together these used 3.5 vCPU-hours."]}}